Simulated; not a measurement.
{"formula": "YAl2Ge2", "space_group": "P-3m1", "property": "vacancy", "of": {"defect": "Y vacancy", "charge": 0}, "method": {"name": "r²SCAN supercell, relaxed in a fixed cell", "program": "dft", "known_error": "In 25 pure metals the vacancy's energy was 0.3 eV from the measured one on average and up to 1.1 eV off; no alloy or metallic compound was checked, and of magnetic compounds only two oxides, whose O vacancies were 0.3 and 0.9 eV too high."}, "notes": ["It is in a supercell of 50 atoms that repeats every 9.9 Å.", "Its cell was run without spin, so no moment was looked for.", "In the compound the chemical potential of Y is at most its element's, and wherever it is lower, the vacancy costs less by as much."], "values": {"formation_energy_with_its_atom_put_in_its_element_eV": 2.11, "the_same_with_no_atom_moved_eV": 2.29, "element_as": "hcp Y (space group P6_3/mmc, ferromagnetic in r²SCAN, unlike the real metal; the moments lower that metal by about 40 meV per Y atom)", "change_of_net_moment_muB": null}, "structure": {"cell": {"a": 4.238, "c": 6.656}, "sites": [["Y", "1a", 0, 0, 0], ["Al", "2d", "1/3", "2/3", 0.3566], ["Ge", "2d", "1/3", "2/3", 0.7398]], "relaxed_in": "r²SCAN", "starting_structure": "a measured one from the Crystallography Open Database"}, "ground_state": {"method": "r²SCAN", "program": "dft", "energy_above_hull_meV_per_atom": 0, "magnetic_order": "none"}, "notes_on_the_results": {"notes": ["Relaxing moves the nearest atoms: 6 Ge by 0.05 Å inwards; 6 Al by 0.08 Å inwards.", "A learned potential (PET-OMat) gave DFT its first guess, and found no other low minimum by pushing the atoms around this vacancy."]}, "run_times": {"this_property": ["The learned potential PET-OMat, relaxations of a supercell with a vacancy (49 atoms, 1 defect position): 23 s on 16 vCPUs (Intel Xeon).", "r²SCAN relaxation in a fixed cell, 2 runs (18 k-points, 4 steps): 21 s (49 atoms) and 23 s (50 atoms) on 16 vCPUs (AMD EPYC).", "r²SCAN single point, 2 runs (5 atoms): 8 s (180 k-points) and 30 s (1,500 k-points) on 4 vCPUs (AMD EPYC).", "r²SCAN single point, 2 runs (49 atoms): 13 s (18 k-points) and 85 s (150 k-points) on 16 vCPUs (AMD EPYC).", "Together these used 47 vCPU-minutes.", "Its runs, timed or not, include those on the perfect crystal, but not any shared ones behind its element's energy."]}}